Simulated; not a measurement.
{"formula": "Pt(SO4)2", "space_group": "C2/m", "property": "effective masses", "method": {"name": "r²SCAN+rVV10 without spin–orbit coupling or phonons, as the bare bands' conductivity masses, averaged over each edge's carriers at 300 K", "program": "The DFT code and BoltzTraP2 26.3.1"}, "notes": ["A carrier's mass is the harmonic mean over directions.", "The distance to the next band is the least at one k-point, among the states within 0.1 eV of the edge.", "Spin–orbit coupling on its heavy atoms can change the masses markedly.", "Coordinates of k are in the reciprocal axes of the conventional cell.", "The remaining notes are on the crystal's structure and ground state.", "In our tests on compounds of Rh, Ir, Pd, Pt or Au with oxygen or a halogen, the gap in r²SCAN+rVV10 was typically 30 to 50% narrower than HSE06's, which may itself be too wide."], "caution": "Some of these results are doubtful; see the notes after them.", "values": {"electron_mass_mₑ": 2.8, "electron_masses_by_direction_mₑ": {"at 4° from c": 1.6, "at 4° from the normal to the bc plane": 3.1, "along b": 7.8}, "electron_density_of_states_mass_mₑ": 2.9, "effective_density_of_conduction_states_at_300_K_per_cm3": 1.3e+20, "conduction_bottom_at": "zone-boundary point k = (1, 0, −0.5)", "distance_to_the_next_conduction_band_eV": 0.25, "hole_mass_mₑ": 5.4, "hole_masses_by_direction_mₑ": {"at 6° from c": 2.1, "at 6° from the normal to the bc plane": 20, "along b": 36}, "hole_density_of_states_mass_mₑ": 7.8, "effective_density_of_valence_states_at_300_K_per_cm3": 5.5e+20, "valence_top_at": "zone-boundary point k = (1, 0, 0)", "distance_to_the_next_valence_band_eV": 0.5}, "structure": {"cell": {"a": 9.608, "b": 6.564, "c": 4.546, "beta": 100.89}, "sites": [["Pt", "2a", 0, 0, 0], ["S", "4i", 0.1972, 0, 0.6567], ["O", "4i", 0.1746, 0, 0.3194], ["O", "4i", 0.3455, 0, 0.7639], ["O", "8j", 0.115, 0.1759, 0.765]], "relaxed_in": "r²SCAN+rVV10", "starting_structure": "a calculated one from the Alexandria database"}, "ground_state": {"method": "r²SCAN+rVV10", "program": "dft", "energy_above_hull_meV_per_atom": 0, "magnetic_order": "none"}, "notes_on_the_results": {"notes": ["The remaining notes are on the crystal's structure and ground state.", "Learned potentials relaxed some other structures of this formula and put them higher, and DFT didn't calculate them, so one may still be lower."], "on_the_method": {"known_error": "We have no test on bands as narrow as its holes', whose masses depend strongly on the functional, and whose real carriers often hop as small polarons."}}, "run_times": {"this_property": ["r²SCAN+rVV10 single point with band energies, 4 runs (11 atoms, 64 k-points): from 8 s (bands at 121 k-points) to 11 s (bands at 293 k-points) on 16 vCPUs (AMD EPYC), summing to 38 s.", "BoltzTraP2, band interpolation and Boltzmann transport (11 atoms, 4 bands, 374 irreducible k-points): 5 s on 4 vCPUs (AMD EPYC).", "Together these used 10 vCPU-minutes."]}}